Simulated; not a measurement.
{"formula": "GaAl2N3", "space_group": "Cc", "property": "quasiparticle band gap", "method": {"name": "G₀W₀ from r²SCAN, without phonons or spin–orbit coupling, but for the values that name the coupling", "program": "dft", "known_error": "In our tests on 44 semiconductors without heavy atoms, none an oxide, G₀W₀ from r²SCAN missed the measured band gap by 0.15 eV on average, and was more often too wide."}, "notes": ["For the gap with spin–orbit coupling, each band edge is moved as the coupling moves it in r²SCAN.", "Excitons absorb light below this gap: by some tens of meV in a covalent semiconductor, by up to several tenths of an eV in an oxide, and by 1 to 4 eV where molecular ions or separate groups, such as NO₂⁻ or VO₄³⁻, hold them.", "The DFT code gives the quasiparticle levels, and our own scripts extrapolate them in plane waves and k-points and interpolate them onto a denser mesh of k-points.", "Coordinates of k are in the reciprocal axes of the conventional cell."], "structure": {"cell": {"a": 5.403, "b": 9.359, "c": 5.404, "beta": 109.48}, "sites": [["Ga", "4a", 0, 0.0844, 0], ["Al", "4a", 0, 0.2512, 0.4998], ["Al", "4a", 0.4993, 0.0831, 0.4998], ["N", "4a", 0.3692, 0.4123, 0.118], ["N", "4a", 0.3716, 0.245, 0.6281], ["N", "4a", 0.3837, 0.083, 0.1286]], "relaxed_in": "r²SCAN", "starting_structure": "a calculated one from the Alexandria database"}, "values": {"band_gap_eV": 5.2, "gap_type": "direct, or nearly so", "valence_top_at": "Γ", "conduction_bottom_at": "Γ", "least_direct_gap_eV": 5.2, "numerical_error_eV": 0.06, "quasiparticle_weight_at_valence_top": 0.79, "quasiparticle_weight_at_conduction_bottom": 0.83, "gap_between_the_same_states_in_r²SCAN_eV": 3.86, "gap_between_the_same_states_with_bare_exchange_eV": 11.9, "band_gap_with_spin_orbit_eV": 5.2, "least_direct_gap_with_spin_orbit_eV": 5.2}, "measured": ["Measured on Al2GaN3 (alloy, P63mc): band gap 4.87 eV (film, optical transmittance and reflectance)."], "ground_state": {"method": "r²SCAN", "program": "dft", "energy_above_hull_meV_per_atom": 18, "band_gap_eV": 3.86, "magnetic_order": "none"}, "notes_on_the_results": {"notes": ["Other k-points, in another valley or along a flat band, lie so near an edge in energy that whether the gap is direct is too close to tell. Taken at face value, the valence band is 0.02 eV lower at a point near k = (0, 0.5, 0) than at Γ, and the conduction band is 0.04 eV higher at the zone-boundary point k = (0, 1, 0) than at Γ.", "On 48 k-points, with the screening and the empty bands cut off at 100 eV, G₀W₀'s gap is an unconverged 5.01 eV. Extrapolating the mesh, from 24 and 48 points, changes that by 0.00 eV. Extrapolating the basis, by runs with harder PAW files and cutoffs of up to 260 eV on a coarser mesh, and by a remainder that is fitted to higher cutoffs in small cells, changes it by +0.19 eV. The numerical error is about ±0.06 eV, mostly from the basis.", "Spin–orbit coupling changes r²SCAN's gap by under 0.02 eV.", "The remaining notes are on the crystal's structure and ground state.", "Another structure of this formula, one from the Materials Project in space group Cm, lies 12 meV per atom below the crystal."]}, "run_times": {"this_property": ["G₀W₀@r²SCAN quasiparticle energies with their ground state, 5 runs (12 atoms): from 6 s (2×2×2 k-mesh, 327 bands, 100 eV screening cutoff) to 38 s (48 k-points, 327 bands, 100 eV screening cutoff) on 4 vCPUs (AMD EPYC), summing to 1.8 min.", "G₀W₀@r²SCAN quasiparticle energies with their ground state (12 atoms, 2×2×2 k-mesh, 1,284 bands, 260 eV screening cutoff): 24 s on 16 vCPUs (AMD EPYC).", "r²SCAN single point with band energies (12 atoms, 80 k-points, bands at 18 k-points): 8 s on 4 vCPUs (AMD EPYC).", "r²SCAN+SOC single point with band energies (12 atoms, 80 k-points, with a search for the band edges over many further k-points): 6 s on 16 vCPUs (AMD EPYC).", "Together these used 16 vCPU-minutes."]}}